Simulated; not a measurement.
{"formula": "Cu2CdGeTe2S2", "space_group": "C2", "property": "band gap under pressure", "method": {"name": "r²SCAN, from cells of slightly less and more volume with the shape and atoms relaxed, at 0 K", "program": "dft", "known_error": "In our tests of r²SCAN on nine mostly stiff crystals without moments, the gap's dE/d ln V was on average 1.0 eV from the measured one and its dE/dP 7 meV per GPa, though a soft crystal's error per GPa can be many times that."}, "notes": ["The remaining notes are on the crystal's structure and ground state.", "The ground state's two gaps alone don't show whether spin–orbit coupling has inverted the bands.", "r²SCAN puts Cu's and Ag's filled d levels too high, so such a compound's gap is typically 0.6 to 1.1 eV too narrow, and can close."], "caution": "Some of these results are doubtful; see the notes after them.", "structure": {"cell": {"a": 12.505, "b": 5.831, "c": 5.839, "beta": 116.08}, "sites": [["Cu", "4c", 0.2502, 0, 0.3031], ["Cd", "2a", 0, 0.479, 0], ["Ge", "2b", 0, 0.0397, 0.5], ["Te", "4c", 0.142, 0.7794, 0.8721], ["S", "4c", 0.1306, 0.2427, 0.3984]], "relaxed_in": "r²SCAN", "starting_structure": "a calculated one from the Open Quantum Materials Database"}, "values": {"gap_slope_with_pressure_meV_per_GPa": 54.2, "gap_slope_with_log_volume_eV": -3.38, "least_direct_gap_slope_with_log_volume_eV": -3.38, "hydrostatic_bulk_modulus_GPa": 62.3}, "ground_state": {"method": "r²SCAN", "program": "dft", "energy_above_hull_meV_per_atom": 41, "band_gap_eV": 0.41, "band_gap_with_spin_orbit_eV": 0.36, "magnetic_order": "none"}, "notes_on_the_results": {"notes": ["With 2% less and more volume (steps of 0.02 in ln V), and the shape and atoms relaxed, the pressure changes by +1.31 and −1.19 GPa, which is a bulk modulus of 62.3 GPa. Each 1% of volume changes a by 0.36%, b by 0.30% and c by 0.33%, and the angles too.", "The r²SCAN gap changes by +68 meV when squeezed and by −67 meV when stretched, so dE/d ln V is −3.38 eV and dE/dP is 54.2 meV per GPa.", "The gap stays direct, so the least direct gap has nearly the same slope.", "Spin–orbit coupling may invert the bands, and these values, which leave it out, could then be far off."]}, "run_times": {"this_property": ["r²SCAN relaxation in a fixed cell, 7 runs (8 atoms, 200 k-points): from 10 s (1 step) to 25 s (5 steps) on 16 vCPUs (AMD EPYC), summing to 2.3 min.", "r²SCAN single point with band energies, 3 runs (8 atoms, 128 k-points, bands at 48 k-points): 24 to 27 s each on 4 vCPUs (AMD EPYC), summing to 78 s.", "Together these used 41 vCPU-minutes."]}}